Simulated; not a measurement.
{"property": "core-level binding energies and their shifts (XPS)", "surface": "bare amorphous Al₂O₃", "species": "SiMe3Cl (chlorotrimethylsilane), adsorbed whole. Its Cl is bonded to 1 Al of the surface.", "series": ["Core levels after adsorption of SiMe3Cl on bare Al₂O₃, changing its form and face", "Core levels after adsorption of SiMe3Cl on amorphous Al₂O₃, changing how the surface is ended"], "slab": "The slab was cut from a glass that the learned potential PET-MAD-S 1.6 quenched from the melt, and that r²SCAN+rVV10 relaxed to zero stress. Its lower part is held, and carries three split water molecules. That potential placed the water, and annealed the slab, and r²SCAN+rVV10 then chose among several forms. Here its cell has 36 Al, 57 O, 15 H, Si, 3 C and Cl in all, on 1.11 nm², which makes 0.90 of the added species per nm². This is one patch of 1.1 nm² of one glass, whose sites differ from each other and from other patches'.", "definition": "A binding energy is the energy that takes one electron out of that atom's core shell, with the other electrons relaxed and the nuclei held, as in the main line of an X-ray photoelectron spectrum (XPS). It counts from the clean face's vacuum level, with the substrate's own lines held where they are on the clean face, as spectra are aligned in practice. A measured spectrum counts from the sample's Fermi level, and so lies several eV lower, so it's the distances between the lines here, the substrate's included, that compare with one. A shift is this line less the other, so that a positive one is a higher binding energy. Its initial-state part is the change in the depth of the shell's Kohn–Sham level without a hole, and its final-state part is the rest, which is negative where the hole is better screened. Satellites, multiplets and vibrations are left out.", "method": "Plane-wave PAW DFT in VASP 6.6.1, in r²SCAN, HSE06 and PBEsol, all on that one structure, with a cutoff of 450 eV, real-space projectors, Gaussian smearing of 0.05 eV, the Γ point, and the Coulomb kernel cut off across the vacuum. The PAW files are Al_GW, O, H, Si_GW, C and Cl_GW. Each energy is the difference of two self-consistent total energies, with and without the hole (ΔSCF). The hole is spherical and has no spin, and the rest of the core is frozen. The runs have no spin. The electron leaves the slab. Our own classical correction turns the thin slab, with a hole in every cell, into a thick solid with one hole. It treats the hole as a charge in a layered dielectric (after Komsa and Pasquarello, Phys. Rev. Lett. 110, 095505, 2013), whose permittivity is the slab's own answer to a field in r²SCAN. With a hole the bands' fillings are held, with few or no empty bands, so VASP's warnings of too few bands and of their order are expected. The energy is minimised until a step gains under 3 meV, or for at most 16 steps (twice, if those still gain over 30), in PBEsol from the ground state's orbitals, and then in each other functional from the last one's. That aims at the state which grows out of the ground state, though where the hole pulls an empty level down, electrons can drift into it. Charges are Bader's, from critic2, and count the hole's own. They're only a rough guide to a shift, since a hole makes its atom's basin swell, and the border between two atoms of one element moves easily. So a species' gain of Bader electrons overstates what the hole draws from the slab, most of all where its atom is bonded to the surface. A bond here is a distance within about 0.4 Å of the sum of two covalent radii.", "scale": "The calculation gives only differences, so each functional is made to match one measured line of each element, which no shift depends on: Si 2p3/2 at 107.1 eV in SiH4 gas (our estimate from the 107.3 eV that Ozaki et al., 2016 give for Si 2p, which we take for the doublet's centre); Cl 2p3/2 at 207.39 eV in HCl gas (as given by Beach, 1985); C 1s at 290.84 eV in CH4 gas (as given by Wang and Chong, 2025); Al 2p3/2 at 72.7 eV from the Fermi level in aluminium (as given by Preobrajenski et al., 2021), with HSE06 made to match r²SCAN on AlCl3 gas instead; O 1s at 539.9 eV in H2O gas (as given by Ozaki et al., 2016). ", "known_errors": "Our lab check was on OH, water and small molecules on oxides, half of them on TiO₂. r²SCAN missed 14 measured shifts between two lines of one element in one sample by 0.30 eV on average, or 11% of their mean size (HSE06 by 0.31 eV and PBEsol by 0.29 eV), and by 1.1 at most, and had the right sign in 14 of the 14 of 0.2 eV or more. It missed 4 distances between lines of unlike elements by 0.34 eV on average, or 0.16% (HSE06 by 0.26 eV and PBEsol by 0.53 eV), and by 0.5 at most. That met our own marks. It had no case like this one, with such a species on this sort of substrate, so these values' errors may be larger. The scale of Al is set in a metallic crystal, and carries over to other materials less well. On such scales r²SCAN's binding energies of gases were off from measurements by -0.1 to +0.1 eV for Sn, -1.2 to -0.3 eV for Ti, -1.1 to -0.3 eV for Cr, +0.3 to +0.4 eV for Fe and +0.2 to +0.9 eV for Co (at most 0.3%), and no other element was tested. A distance between such a line and another element's has that error too, and shifts between like compounds should be surer. On the molecules by which we chose the PAW files, r²SCAN's shifts differed on average from those of all-electron PySCF, whose whole core relaxes, by 0.18 eV for Si (7%; 6 molecules; 0.11 eV in the final-state part alone), 0.09 eV for Cl (3%; 7 molecules; 0.03 eV in the final-state part alone), 0.05 eV for C (1%; 10 molecules; 0.03 eV in the final-state part alone), 0.15 eV for Al (6%; 6 molecules; 0.09 eV in the final-state part alone) and 0.03 eV for O (2%; 8 molecules; 0.05 eV in the final-state part alone). In tests on a few insulators and semiconductors, a line moved by 0.03 eV on average and 0.16 at most with the holes twice as far apart, at the same coverage (21 holes, in PBEsol); by 0.03 eV on average and 0.10 at most with a thicker slab (9 holes, in PBEsol); by 0.01 eV on average and 0.08 at most with a finer k-mesh (15 holes, in PBEsol); by 0.03 eV on average and 0.13 at most with a cutoff of 600 eV and exact projectors (9 holes, in r²SCAN). Between our thin slabs of one compound, the distance of the substrate's own lines from each other varies by up to about 0.4 eV (0.7 in SrTiO₃). No shift of a surface species from a free molecule was checked against measurements, and such a one also has the error of the face's vacuum level. The lines are for this coverage, and include the field of the species in the other cells. In three PBEsol tests outside metals, a quarter of the coverage moved a line by 0.14 to 0.37 eV, or 14 to 27% of the species' change to the vacuum level. A line also depends on its structure: bonds 0.02 Å shorter moved one molecule's Hf 4f by 0.22 eV.", "substrate": {"about": "Its own lines are of a hole on one atom near the clean slab's middle, which is only 4 Å under its outermost atoms, moved by their initial-state shifts to the mean of that element's atoms there.", "binding_energy_eV": {"Al 2p3/2": {"r²SCAN": 80.01, "HSE06": 79.96, "PBEsol": 79.77}, "O 1s": {"r²SCAN": 536.87, "HSE06": 536.83, "PBEsol": 536.89}}, "standard_deviation_of_those_atoms'_levels_in_r²SCAN_eV": {"Al": 0.31, "O": 0.49}, "electronic_permittivity_in_the_slab's_middle_in_r²SCAN": 2.8, "change_of_the_vacuum_level_from_the_clean_face's_in_r²SCAN_eV": -1.15}, "lines": [{"line": "Si 2p3/2", "atom": "Si1", "which_is": "Si in SiMe3Cl, bonded to 3 C and Cl", "atoms_like_it_with_itself": 1, "bond_lengths_ang": {"C": [1.84, 1.85, 1.86], "Cl": [2.16]}, "height_over_the_clean_face's_outermost_heavy_atom_ang": 2.6, "binding_energy_eV": {"r²SCAN": 107.48, "HSE06": 107.54, "PBEsol": 107.38}, "shifts": [{"from": "free SiMe3Cl's Si bonded to 3 C and Cl", "eV": {"r²SCAN": 0.56, "HSE06": 0.59, "PBEsol": 0.48}, "initial-state_part_in_r²SCAN_eV": 1.35, "final-state_part_in_r²SCAN_eV": -0.79}], "in_r²SCAN": {"bader_charge_without_and_with_the_hole_e": [2.79, 1.83], "species'_gain_of_bader_electrons_with_the_hole": 0.09, "correction_for_the_hole's_images_already_included_eV": 3.22}}, {"line": "Cl 2p3/2", "atom": "Cl2", "which_is": "Cl in SiMe3Cl, bonded to Si, and to Al of the surface", "atoms_like_it_with_itself": 1, "bond_lengths_ang": {"Si": [2.16], "surface Al": [2.43]}, "height_over_the_clean_face's_outermost_heavy_atom_ang": 1.9, "binding_energy_eV": {"r²SCAN": 206.37, "HSE06": 206.36, "PBEsol": 206.27}, "shifts": [{"from": "free SiMe3Cl's Cl bonded to Si", "eV": {"r²SCAN": 1.05, "HSE06": 1.06, "PBEsol": 0.95}, "initial-state_part_in_r²SCAN_eV": 2.06, "final-state_part_in_r²SCAN_eV": -1.01}], "in_r²SCAN": {"bader_charge_without_and_with_the_hole_e": [-0.8, -0.04], "species'_gain_of_bader_electrons_with_the_hole": 0.09, "correction_for_the_hole's_images_already_included_eV": 3.14}}, {"line": "C 1s", "atom": "C3", "which_is": "C in SiMe3Cl, bonded to 3 H and Si", "atoms_like_it_with_itself": 3, "bond_lengths_ang": {"H": [1.09, 1.09, 1.09], "Si": [1.85]}, "height_over_the_clean_face's_outermost_heavy_atom_ang": 2.8, "binding_energy_eV": {"r²SCAN": 290.34, "HSE06": 290.38, "PBEsol": 290.32}, "shifts": [{"from": "free SiMe3Cl's C bonded to 3 H and Si", "eV": {"r²SCAN": 0.19, "HSE06": 0.22, "PBEsol": 0.12}, "initial-state_part_in_r²SCAN_eV": 0.97, "final-state_part_in_r²SCAN_eV": -0.78}], "in_r²SCAN": {"bader_charge_without_and_with_the_hole_e": [-0.77, -1.44], "species'_gain_of_bader_electrons_with_the_hole": 0.06, "range_of_the_like_atoms'_initial-state_shifts_from_this_one_eV": [-0.09, 0.29], "correction_for_the_hole's_images_already_included_eV": 3.25}}, {"line": "Al 2p3/2", "atom": "Al4", "which_is": "surface Al bonded to 3 O, and to Cl of the species", "atoms_like_it_with_itself": 1, "bond_lengths_ang": {"O": [1.68, 1.69, 1.79], "species Cl": [2.43]}, "height_over_the_clean_face's_outermost_heavy_atom_ang": -0.2, "binding_energy_eV": {"r²SCAN": 79.61, "HSE06": 79.59, "PBEsol": 79.42}, "shifts": [{"from": "the substrate's own line", "eV": {"r²SCAN": -0.41, "HSE06": -0.38, "PBEsol": -0.35}, "initial-state_part_in_r²SCAN_eV": -0.62, "final-state_part_in_r²SCAN_eV": 0.21}], "in_r²SCAN": {"bader_charge_without_and_with_the_hole_e": [2.46, 2.86], "correction_for_the_hole's_images_already_included_eV": 2.88}}], "agreement_of_the_functionals": {"shifts_whose_sign_they_agree_on": 4, "shifts_whose_sign_they_disagree_on": 0, "their_mean_span": "0.09 eV, or 17% of the shifts' mean size"}, "clean_face's_top_atoms'_binding_energies_in_r²SCAN_eV": ["Al bonded to 4 O, 1.8 Å deep: 80.06", "Al bonded to 5 O, 0.9 Å deep: 79.80", "Al bonded to 5 O, 2.2 Å deep: 80.39", "Al bonded to 3 O, 0.5 Å deep: 79.98"], "structure": {"about": "In Å, with z along the outward normal. The atoms with lines are numbered, and the rest of the species and the slab's nearest atoms follow.", "cell_ang": [[10.363, 0.0, 0.0], [-0.074, 10.699, 0.0], [0.0, 0.0, 26.0]], "atoms": ["Si1 0.00 0.00 0.00", "Cl2 0.70 1.89 -0.78", "C3 -1.83 0.17 0.14", "Al4 -0.38 2.49 -2.87", "C 0.86 -0.09 1.64", "H 0.59 -1.02 2.14", "H 1.94 -0.07 1.53", "H 0.57 0.74 2.29", "C 0.58 -1.29 -1.19", "H 0.17 -2.26 -0.91", "H 0.26 -1.06 -2.20", "H 1.67 -1.36 -1.20", "H -2.25 0.41 -0.84", "H -2.27 -0.77 0.49", "H -2.11 0.96 0.83", "O -2.04 2.36 -2.60", "O 0.67 3.75 -3.26", "O 0.25 1.16 -3.90", "O -0.46 -1.52 -4.54", "O -2.13 -0.17 -3.31", "O 2.50 -0.54 -3.86", "Al -2.11 -1.77 -3.88", "Al -3.09 1.34 -3.58", "Al -0.94 0.25 -4.85", "Al 1.93 0.98 -4.33", "Al 2.22 3.97 -3.98", "O -2.30 1.43 -5.23", "O -0.36 2.94 -6.23", "O -2.28 4.66 -4.95", "O 3.06 2.31 -3.83"]}, "run_times": ["the ground state of a slab in VASP, in PBEsol and then r²SCAN and then HSE06, with its answer to a field (113 atoms): 755 s on 16 vCPUs (AMD EPYC).", "a core hole of a slab in VASP, in PBEsol and then r²SCAN and then HSE06, 4 runs (113 atoms): 484 to 603 s each on 16 vCPUs (AMD EPYC, Intel Xeon)."]}